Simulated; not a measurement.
{"formula": "Nd3Au6Sn5", "space_group": "Pmmn", "property": "orbital make-up of the electronic states", "method": {"name": "r²SCAN, with Löwdin's projections of the states", "program": "our DFT code", "known_error": "In our tests on 61 crystals, our DFT code and VASP agreed within 0.05 eV on a centre and 1 point on a share nine times in ten, but another choice of orbitals often changes a share by 10 to 60% of itself, and typically moves a centre by 0.1 eV, or by 0.3 for an early metal's d and 0.7 for a metal's p."}, "notes": ["Our DFT code projects the states on free atoms' orbitals, made orthogonal by Löwdin's method, and our own script averages over energy, so counts and shares are approximate.", "A shell's centre is the mean energy of the middle 80% of its filled states, over all its element's atoms, and its marks are the means around their 10% and 90% points. Its count includes its share of the bonds, so a formally empty shell has one too.", "Energies are from the Fermi level, and states are counted down to −12 eV, or −17 for Nd 5d, Sn 5s and Sn 5p. A shell may have gaps between its marks, so its centre is a mean and needn't be a level. Weight in a distant band can pull a mark far out, and the centre too.", "Densities of states are of both spins, and are converged to about 5%, except beside narrow peaks and in dips. Those at the Fermi level are averaged over about 0.1 eV, so beside a steep edge they take in its tail.", "The rest of the states lies in shells that aren't named, such as most elements' outer s, or in no orbital, as between the atoms. Most metals' empty p shells aren't projected on, so their neighbours' counts and shares take in part of that weight.", "The d shell of Nd is wide enough to take in part of the neighbours' states, so its weight in the filled states and at the Fermi level can be too high.", "These states are calculated without spin–orbit coupling, which would split Au 5d and Sn 5p.", "The remaining notes are on the crystal's structure and ground state.", "Nd is calculated as trivalent, with its 4f electrons held in the core, so their moment and levels are left out. Its PAW file is pslibrary's, regenerated with an added f projector that was set by agreement with VASP.", "The ground state's values with spin–orbit coupling are our DFT code's without it, plus the changes that VASP finds in r²SCAN, since our DFT code can't add it with our PAW files that hold 4f electrons in the core."], "structure": {"origin_choice": 2, "cell": {"a": 4.556, "b": 13.524, "c": 10.473}, "sites": [["Nd", "2a", 0.25, 0.25, 0.2442], ["Nd", "4e", 0.25, 0.5684, 0.2448], ["Au", "2b", 0.25, 0.75, 0.0392], ["Au", "2b", 0.25, 0.75, 0.448], ["Au", "4e", 0.25, 0.1031, 0.9773], ["Au", "4e", 0.25, 0.584, 0.6223], ["Sn", "2a", 0.25, 0.25, 0.7795], ["Sn", "4e", 0.25, 0.1117, 0.5227], ["Sn", "4e", 0.25, 0.588, 0.8766]], "relaxed_in": "r²SCAN", "starting_structure": "a calculated one from the Materials Project"}, "values": {"filled_shells": {"Nd 5d": {"electrons_per_atom": 2.3, "centre_eV": -2.51, "lower_mark_eV": -7.1, "upper_mark_eV": -0.4}, "Au 5d": {"electrons_per_atom": 9.6, "centre_eV": -5.04, "lower_mark_eV": -6.1, "upper_mark_eV": -3.5}, "Sn 5s": {"electrons_per_atom": 1.5, "centre_eV": -7.72, "lower_mark_eV": -9.7, "upper_mark_eV": -2.5}, "Sn 5p": {"electrons_per_atom": 2.9, "centre_eV": -3.24, "lower_mark_eV": -6.5, "upper_mark_eV": -0.7}}, "states_at_the_fermi_level_per_eV_per_atom": 0.35, "mean_states_per_eV_per_atom_in_ranges_from_the_fermi_level": {"−1.5 to 0 eV": 0.46, "−0.3 to 0 eV": 0.33, "0 to 0.3 eV": 0.33, "0 to 1.5 eV": 0.34}, "shares_at_the_fermi_level_percent": {"Nd 5d": 38, "Sn 5p": 31, "Au 5d": 10, "Sn 5s": 6, "the rest": 15}, "states_at_the_fermi_level_per_eV_per_atom_of_its_element": {"Nd 5d": 0.62, "Au 5d": 0.082, "Sn 5s": 0.054, "Sn 5p": 0.3}}, "ground_state": {"method": "r²SCAN", "program": "our DFT code", "energy_above_hull_meV_per_atom": 6, "magnetic_order_without_4f_moments": "none"}, "notes_on_the_results": {"notes": ["Within 1.5 eV of the Fermi level the density of states, per eV and atom and averaged over about 0.1 eV, is highest (0.55) at −0.90 eV. Within 1.5 eV of the Fermi level it is lowest (0.32) at +0.45 eV."]}, "run_times": {"this_property": ["Our DFT code, r²SCAN single point with density of states (28 atoms, 96 k-points, 525-point k-mesh for the density of states): 5.7 min on 16 vCPUs (Intel Xeon)."]}}